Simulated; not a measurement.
{"property": "how strain changes a hop's barrier", "host": "quartz-type GeO2", "formula": "GeO2", "defect": "an interstitial vanadium", "symbol": "V_i", "method": "Plane-wave PAW DFT, in a supercell of 126 sites with one k-point away from Γ, Gaussian smearing of 0.01 eV and no symmetry, at 0 K and without vibrations, dispersion or spin–orbit coupling. The starts are the lowest form and the highest saddle of the lowest path for long-range travel that a search with elastic bands had found in r²SCAN, without strain and with an older build. r²SCAN relaxed the atoms to 0.005 eV/Å without strain, and to 0.01 at each strain of the series. The saddle, to twice those forces, came from a minimum-mode search that tested its curvature and order once but not its ends, and was mostly followed by relaxations across that mode and our own Newton steps along it. HSE06, PBEsol and DD-r²SCAN each moved the atoms again, without strain. Each method has its own lattice and elastic constants, and its cutoff's middle is 570 eV in r²SCAN, 510 eV in HSE06, 510 eV in PBEsol and 570 eV in DD-r²SCAN. DD-r²SCAN is a dielectric-dependent global hybrid on r²SCAN, whose 33.9% of exact exchange is the inverse of r²SCAN's optical permittivity. Each relaxed cell was searched for lower electronic states, with an open shell's net spin held. A strained one starts from the unstrained structure and magnetic order, so another form may come lower under strain. Dipoles come from the stress less the perfect supercell's, averaged over the defect's own symmetry. Charged formation energies have Kumagai and Oba's correction, with r²SCAN's static permittivity and its slope in the strain. Their dipoles take the band edge's own slope, in place of the program's estimated offset. A barrier is a plain difference of energies.", "known_error": "This kind missed its check against measurements. The main methods missed five measured migration volumes, all small, by 93% of their mean size on average. Only one was in a host with a gap, germanium, where r²SCAN has the right sign but over twice the size. No saddle's anisotropy was checked. A migration volume can depend on the supercell's size, mostly in oxides and Ge. In r²SCAN a larger supercell changed 13 of 77 migration volumes by over 10% and 0.5 Å³, with a median of 19% among those. Ten of them were among the 32 in oxides, and two among the five in Ge.", "definitions": "Strain and stress are positive in tension. The conventional cell's a lies along x and its b in the plane of x and y, and tensors are listed as xx, yy, zz, yz, xz and xy. The elastic dipole is minus the formation energy's slope in the strain, with the atoms' chemical potentials fixed. The relaxation volume is that energy's slope in the pressure, where 1 Å³ is 6.24 meV/GPa. It's the crystal's change of volume at a fixed number of sites. An atom's listed neighbours are only its nearest, and may leave out bonds that are over about a tenth longer. A charged defect's values depend on where its electrons go, and have the Fermi level tied to the valence band's top unless they name the conduction band. Where a strain splits either edge, dipoles and slopes take its mean. The barrier is the saddle's energy over the lowest form's, which needn't lie beside it, and leaves out the defect's formation. The migration dipole is the saddle's less the mean over the lowest form's orientations, and a positive migration volume means that pressure raises the barrier. Under biaxial strain the crystal is a film on the named plane with a free face, and under uniaxial stress a bar along the named direction with free sides, both by linear elasticity. Slopes are for the printed orientation under each equivalent plane or direction. The series takes at each sign the one that lowers the energy most, as if the defect could turn, and does so for the form and the saddle separately, so it gives the easiest copy of this hop, which needn't be enough for long-range travel. The barrier's slopes hold only while a strain splits the lowest form's orientations by less than kT.", "notes": ["Another saddle on the path lay within 0.15 eV of this one, and could become the highest under strain.", "Another form lay within 0.15 eV of the lowest, and could fall below it under strain.", "This charge needn't be the stable one at a given Fermi level.", "Without strain, one such path runs only along one line, or any equivalent one, and the search found none as low that spreads further.", "All the methods share a supercell and k-point that needn't have the host's symmetry. Where an unpaired electron has nearly equal orbitals to choose from, that can pick one or turn the dipole.", "PBEsol has no value for the saddle, since an atom moved 0.41 Å from r²SCAN's structure."], "host_crystal": {"space_group": "P3_121", "a_b_c_Å": {"r²SCAN": [4.987, 4.987, 5.675], "HSE06": [5.066, 5.066, 5.698], "PBEsol": [4.989, 4.989, 5.691], "DD-r²SCAN": [4.996, 4.996, 5.633]}, "volume_per_atom_Å3": {"r²SCAN": 13.58, "HSE06": 14.07, "PBEsol": 13.63, "DD-r²SCAN": 13.53}, "bulk_modulus_GPa": {"r²SCAN": 40, "HSE06": 37, "PBEsol": 36, "DD-r²SCAN": 39}, "elastic_constants_in_r²SCAN_GPa": {"C11": 62, "C12": 24, "C13": 25, "C33": 111, "C44": 34, "C66": 19}, "band_gap_eV": {"r²SCAN": 4.22, "HSE06": 5.51, "PBEsol": 3.38, "DD-r²SCAN": 7.84}, "gap_under_pressure_meV_per_GPa": {"r²SCAN": 41.7, "HSE06": 56.0, "PBEsol": 31.1, "DD-r²SCAN": 51.3}}, "lowest_form": {"charge": 2, "net_spin_μB": 3, "structure_in_r²SCAN": {"point_group_within_0.04_Å": "2", "in_words": "One V lies between the sites, with 6 O at 2.14 to 2.20 Å, 2 Ge at 2.78 Å and 2 Ge at 2.95 Å. The host's other largest moves are O by 0.49 Å, O by 0.49 Å, O by 0.35 Å and O by 0.35 Å. The largest moments, in μB, are 2.62 on V.", "nearest_atoms_Å": ["V 0.00 0.00 0.00", "O -1.01 -1.83 0.44", "O -1.01 1.84 -0.44", "O 1.56 0.66 -1.32", "O 1.56 -0.66 1.32", "O -0.15 1.12 1.89", "O -0.16 -1.12 -1.89", "Ge -0.10 2.62 0.91", "Ge -0.10 -2.62 -0.90", "Ge 0.81 -0.05 2.83", "Ge 0.81 0.05 -2.83"]}, "Bader_charges_and_volumes_in_r²SCAN": "V +1.53 e and 10.7 Å³; the perfect host's Ge +2.56 e and 7.6 Å³; the perfect host's O -1.28 e and 16.6 Å³", "elastic_dipole_eV": {"r²SCAN": [0.4, 5.5, 3.7, -1.5, 0.0, 0.0], "HSE06": [-1.0, 3.9, 2.2, -0.8, 0.0, 0.1], "PBEsol": [0.4, 4.2, 3.4, -1.7, 0.0, 0.0], "DD-r²SCAN": [-0.5, 5.1, 3.5, -0.9, -0.1, 0.1]}, "relaxation_volume_Å3": {"r²SCAN": 12.2, "HSE06": 6.8, "PBEsol": 11.0, "DD-r²SCAN": 10.6}, "relaxation_volume_with_the_Fermi_level_at_the_conduction_band_Å3": {"r²SCAN": 25.6, "HSE06": 24.8, "PBEsol": 21.0, "DD-r²SCAN": 27.1}}, "saddle": {"charge": 2, "net_spin_μB": 3, "structure_in_r²SCAN": {"point_group_within_0.04_Å": "1", "in_words": "One V lies between the sites, with 4 O at 2.01 to 2.13 Å and 2 Ge at 2.86 to 2.87 Å. The host's other largest moves are Ge by 0.39 Å and O by 0.31 Å. The largest moments, in μB, are 2.66 on V.", "nearest_atoms_Å": ["V 0.00 0.00 0.00", "O 1.72 0.99 -0.31", "O -1.60 -0.85 -0.94", "O -1.51 0.12 1.45", "O 1.46 -1.36 0.77", "Ge 2.83 -0.30 0.27", "Ge -2.83 -0.38 0.30"]}, "Bader_charges_and_volumes_in_r²SCAN": "V +1.54 e and 12.1 Å³", "elastic_dipole_eV": {"r²SCAN": [4.8, 0.0, 3.0, 1.1, -1.3, 1.6], "HSE06": [4.3, 0.3, 2.1, 0.4, -1.2, 0.4], "DD-r²SCAN": [4.8, -0.9, 2.7, 1.2, -1.9, 1.3]}, "relaxation_volume_Å3": {"r²SCAN": 9.9, "HSE06": 9.9, "DD-r²SCAN": 8.7}, "relaxation_volume_with_the_Fermi_level_at_the_conduction_band_Å3": {"r²SCAN": 23.3, "HSE06": 27.8, "DD-r²SCAN": 25.2}}, "hop": {"largest_moves_between_its_ends": "V by (0.0, 0.7, 1.0) Å", "barrier_eV": {"r²SCAN": 0.36, "HSE06": 0.32, "DD-r²SCAN": 0.38}, "migration_dipole_eV": {"r²SCAN": [1.8, -3.0, -0.7, 1.1, -1.3, 1.6], "HSE06": [2.9, -1.1, -0.2, 0.4, -1.2, 0.4], "DD-r²SCAN": [2.4, -3.2, -0.8, 1.2, -1.9, 1.3]}, "migration_volume_Å3": {"r²SCAN": -2.4, "HSE06": 2.9, "DD-r²SCAN": -2.0}, "slopes_of_the_barrier": {"meV_per_%_of_biaxial_strain": {"(0 0 1)": {"r²SCAN": 8, "HSE06": -18, "DD-r²SCAN": 5}}, "meV_per_%_of_strain_under_uniaxial_stress": {"[1 0 0]": {"r²SCAN": -29, "HSE06": -32, "DD-r²SCAN": -36}, "[1 1 0]": {"r²SCAN": 0, "HSE06": 2, "DD-r²SCAN": 7}, "[0 1 0]": {"r²SCAN": 37, "HSE06": 10, "DD-r²SCAN": 33}}}, "classical_rates_with_an_assumed_prefactor_of_1e13_per_s": {"at_400_°C": {"log10_of_hops_per_s": {"r²SCAN": 10.3, "HSE06": 10.6, "DD-r²SCAN": 10.1}, "factor_at_1_GPa_of_pressure": {"r²SCAN": 1.3, "HSE06": 0.73, "DD-r²SCAN": 1.2}, "range_of_the_methods_in_decades": 0.5}}}, "agreement_of_the_methods": "Each of the defect's volumes and slopes has 3 to 4 methods. Of the 8 that aren't close to zero, they differ on the sign of 2 (the migration volume and the biaxial slope for the barrier on (0 0 1)), and their range is a median 33% of the largest size.", "series_in_r²SCAN": {"hydrostatic_pressure": {"volume_change_%": [-1.5, 0.0, 1.5], "pressure_GPa": [0.62, 0.0, -0.58], "lowest_form": {"mean_distance_from_V_to_its_6_nearest_O_Å": [2.159, 2.164, 2.168]}, "saddle": {"mean_distance_from_V_to_its_4_nearest_O_Å": [2.072, 2.071, 2.071]}, "barrier_eV": [0.349, 0.359, 0.367]}, "biaxial_strain_on_(0 0 1)": {"strain_%": [-2.0, -1.0, 0.0, 1.0, 2.0], "stress_GPa": [-1.6, -0.77, 0.0, 0.72, 1.4], "volume_change_per_unit_strain": 1.54, "lowest_form": {"mean_distance_from_V_to_its_6_nearest_O_Å": [2.155, 2.159, 2.164, 2.168, 2.172]}, "saddle": {"mean_distance_from_V_to_its_4_nearest_O_Å": [2.071, 2.071, 2.071, 2.07, 2.068]}, "barrier_eV": [0.331, 0.348, 0.359, 0.365, 0.362]}, "uniaxial_stress_along_[1 0 0]_unless_another_is_named": {"strain_%": [-1.0, 0.0, 1.0], "stress_GPa": [-0.51, 0.0, 0.51], "volume_change_per_unit_strain": 0.52, "lowest_form": {"direction": ["[1 0 0]", null, "[1 1 0]"], "mean_distance_from_V_to_its_6_nearest_O_Å": [2.164, 2.164, 2.166]}, "saddle": {"direction": ["[0 1 0]", null, "[1 0 0]"], "mean_distance_from_V_to_its_4_nearest_O_Å": [2.077, 2.071, 2.076]}, "barrier_eV": [0.354, 0.359, 0.345]}}, "run_times": ["r²SCAN relaxation and search for lower states of the perfect supercell, in the DFT code (126 atoms): 163 s on 8 vCPUs (AMD EPYC).", "r²SCAN relaxation and search for lower states, in the DFT code (127 atoms): 314 s on 8 vCPUs (AMD EPYC 9755).", "r²SCAN relaxations and searches for lower states under strain of the perfect supercell, in the DFT code, 5 runs (126 atoms): 282 to 510 s each on 8 vCPUs (AMD EPYC).", "r²SCAN relaxations and searches for lower states under strain, in the DFT code (127 atoms): 1,862 s on 8 vCPUs (AMD EPYC 9755).", "r²SCAN saddle search and search for lower states, in the DFT code (127 atoms): 2,148 s on 8 vCPUs (AMD EPYC 9755).", "r²SCAN saddle searches and searches for lower states under strain, in the DFT code (127 atoms): 3,956 s on 8 vCPUs (AMD EPYC 9755).", "HSE06 relaxation and search for lower states of the perfect supercell, in the DFT code (126 atoms): 28 s on one H200.", "HSE06 relaxation and search for lower states, in the DFT code (127 atoms): 30 s on one H100.", "HSE06 saddle search and search for lower states, in the DFT code (127 atoms): 171 s on one H100.", "PBEsol relaxation and search for lower states of the perfect supercell, in the DFT code (126 atoms): 83 s on 8 vCPUs (AMD EPYC).", "PBEsol relaxation and search for lower states, in the DFT code (127 atoms): 179 s on 8 vCPUs (AMD EPYC 9755).", "PBEsol saddle search and search for lower states, in the DFT code (127 atoms): 1,322 s on 8 vCPUs (AMD EPYC 9755).", "DD-r²SCAN relaxation and search for lower states of the perfect supercell, in the DFT code (126 atoms): 34 s on one H200.", "DD-r²SCAN relaxation and search for lower states, in the DFT code (127 atoms): 58 s on one H100.", "DD-r²SCAN saddle search and search for lower states, in the DFT code (127 atoms): 94 s on one H100."]}